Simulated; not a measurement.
{"material": "amorphous Bi₃₅Ti₂₄Al₁₀Te₃₁ oxide", "family": "optical oxide films and glasses", "design": {"base": "Bi", "second": "Ti", "second_percent": 24, "third": "Te", "third_percent": 31, "fourth": "Al", "fourth_percent": 10}, "nominal_atomic_percent": {"Al": 3.6, "Bi": 12.61, "O": 63.96, "Te": 11.17, "Ti": 8.65}, "method": "One cell of this glass, which learned potentials quenched from the melt and DFT then relaxed. One cell's values scatter about the glass's. Springs kept the hot anions from pairing. So fast a quench leaves more disorder than a real glass has, and the composition may really crystallise or unmix. VASP then calculated the cells in r²SCAN+rVV10 at one k-point, without spin. A cell counts as relaxed if no force is over 0.15 eV/Å. A learned potential proposes how the ions follow a strain or a field, and directions in which it slides are pinned. That can leave one cell's modulus a fifth too high. The moduli are Voigt's averages, an upper bound. Neighbours are counted within 1.32 times the cation's usual distance to its three nearest anions, and their means are over the cations. The mean bond length averages each kind of bond's median. The formation energy is from the elements' crystals and molecules, whose runs had their own cutoff and k-meshes, with no correction. The electrons' responses are plain r²SCAN's. The spectrum is of independent electrons on a finer mesh, with the empty bands raised by HSE06's shift. Tauc's line is fitted where α is 30,000 to 200,000 per cm, and no gap is given where it ends well below the cells' lowest transitions. The index is at 633 nm, from ε∞ in a finite field, with that spectrum's dispersion.", "check_against_measurements": {"summary": "Against measurements on dense films and bulk glasses of oxides and oxynitrides, this method's mean error, and its root-mean-square error in a change, were: density 1% low and 5% (45 cases); Young's modulus 18% low and 21% (29 cases); index 1% high and 3% (34 cases); dielectric constant κ 3% low and 37% (76 cases); Tauc gap 13% low and 23% (31 cases, and 1 with no value). Over amorphous materials of all sorts, they were 1% high and 2% for 50 bond lengths, and 1% high and 13% for 53 coordination numbers. No formation energy or thermal conductivity was compared.", "properties": {"density": {"bar": "met", "least_change_taken_as_resolved": "12%"}, "Young's modulus": {"bar": "missed, with an error in a change of 21% (23% among films), against a bar of 11% and 64% for predicting no change", "least_change_taken_as_resolved": "26%"}, "refractive index": {"bar": "missed, with an error in a change of 4.1% among films, against a bar of 3.5% and 19% for predicting no change", "least_change_taken_as_resolved": "7%"}, "dielectric constant κ": {"bar": "missed, with an error in a change of 37% (45% among films), against a bar of 15% and 90% for predicting no change", "least_change_taken_as_resolved": "57%"}, "Tauc gap": {"bar": "missed, with an error in a change of 23%, against a bar of 9% and 39% for predicting no change", "least_change_taken_as_resolved": "26%"}, "mean bond length": {"bar": "missed, with an error in a change of 2.7% among films, against a bar of 2% and 22% for predicting no change", "least_change_taken_as_resolved": "4%"}, "mean coordination number": {"bar": "missed, with an error in a change of 13% (15% among films), against a bar of 10% and 69% for predicting no change", "least_change_taken_as_resolved": "17%"}}}, "atoms_in_the_cell": {"Al": 4, "Bi": 12, "O": 62, "Te": 11, "Ti": 8}, "density_g_per_cm3": 5.922, "youngs_modulus_gpa": 46.968, "mean_coordination": 4.457, "mean_bond_length_angstrom": 2.018, "formation_energy_ev_per_atom": -1.924, "bulk_modulus_gpa": 37.148, "shear_modulus_gpa": 18.215, "failures": [], "structure_from_the_learned_potential": {"cubic_cell_side_angstrom": 11.473, "positions_angstrom": {"Al": [[9.175, 4.862, 0.781], [6.267, 7.779, 3.933], [0.098, 10.35, 9.488], [1.977, 8.688, 5.393]], "Bi": [[7.842, 11.059, 4.036], [0.005, 10.863, 2.002], [0.744, 6.965, 2.287], [2.155, 3.007, 2.193], [10.809, 7.34, 5.861], [6.201, 2.211, 1.637], [5.867, 7.801, 10.558], [7.374, 6.355, 7.425], [8.417, 10.091, 8.237], [5.563, 9.689, 6.41], [3.992, 3.821, 8.398], [7.223, 2.313, 6.88]], "O": [[6.811, 9.253, 4.739], [8.165, 11.229, 11.057], [2.786, 6.138, 9.275], [8.449, 7.319, 9.343], [1.737, 3.625, 4.22], [0.041, 3.169, 6.547], [4.211, 6.894, 0.192], [3.412, 11.441, 10.16], [9.451, 10.07, 6.356], [5.8, 9.702, 11.449], [1.269, 6.785, 0.088], [8.167, 8.457, 0.398], [4.846, 1.89, 8.782], [9.663, 6.164, 1.815], [10.07, 2.389, 10.541], [1.114, 7.3, 4.734], [10.114, 0.004, 9.13], [7.135, 8.462, 7.401], [6.727, 0.016, 2.075], [6.532, 2.082, 4.793], [0.544, 9.686, 5.605], [6.765, 2.348, 10.837], [4.422, 8.386, 9.037], [2.998, 5.618, 6.574], [10.263, 5.001, 10.848], [8.489, 9.751, 2.483], [5.174, 11.247, 4.701], [3.3, 9.411, 4.548], [0.242, 3.876, 1.729], [5.177, 3.888, 6.672], [4.343, 1.721, 2.963], [4.859, 6.946, 4.64], [5.221, 8.554, 2.603], [1.159, 11.337, 8.34], [9.672, 7.489, 4.009], [9.949, 0.802, 1.414], [10.661, 5.999, 8.453], [10.325, 11.222, 4.101], [8.431, 3.968, 8.976], [10.831, 8.531, 1.653], [1.67, 9.33, 9.75], [0.809, 1.403, 2.302], [4.574, 4.412, 4.017], [2.575, 8.365, 7.014], [2.844, 5.573, 2.092], [5.206, 6.55, 7.234], [4.613, 1.402, 0.392], [2.229, 8.661, 2.141], [7.573, 5.112, 0.069], [10.128, 2.759, 3.955], [1.618, 0.981, 5.289], [9.186, 1.665, 6.296], [11.295, 10.891, 11.195], [10.626, 8.916, 8.82], [6.837, 11.234, 7.111], [8.193, 4.034, 6.067], [10.184, 5.334, 5.26], [7.447, 7.077, 2.793], [9.014, 3.339, 1.565], [4.925, 4.071, 1.231], [5.577, 4.761, 9.454], [7.394, 6.591, 5.236]], "Te": [[4.725, 5.509, 2.437], [2.771, 10.368, 8.669], [1.752, 2.734, 5.872], [2.761, 5.752, 11.196], [5.24, 0.707, 10.237], [10.315, 3.88, 9.337], [10.95, 11.25, 5.891], [8.641, 5.812, 3.939], [4.695, 1.574, 4.782], [3.721, 9.666, 2.718], [10.265, 7.286, 9.815]], "Ti": [[3.557, 7.154, 7.933], [10.528, 2.535, 2.188], [9.822, 0.584, 10.872], [4.516, 5.464, 5.68], [9.066, 8.044, 1.906], [7.371, 10.2, 0.844], [7.014, 4.031, 10.27], [9.852, 3.289, 5.619]]}}, "structure_relaxed_by_dft": {"cubic_cell_side_angstrom": 11.479, "positions_angstrom": {"Al": [[9.215, 4.87, 0.794], [6.254, 7.802, 3.966], [0.114, 10.387, 9.516], [1.95, 8.708, 5.36]], "Bi": [[7.792, 11.09, 4.032], [11.466, 10.865, 2.068], [0.722, 6.975, 2.278], [2.151, 3.047, 2.288], [10.81, 7.338, 5.877], [6.221, 2.249, 1.571], [5.865, 7.823, 10.498], [7.344, 6.34, 7.421], [8.416, 10.04, 8.294], [5.529, 9.734, 6.435], [4.063, 3.868, 8.385], [7.206, 2.277, 6.908]], "O": [[6.816, 9.261, 4.794], [8.178, 11.227, 11.058], [2.813, 6.103, 9.282], [8.53, 7.362, 9.259], [1.783, 3.572, 4.362], [11.444, 3.165, 6.586], [4.227, 6.868, 0.143], [3.483, 11.364, 10.148], [9.408, 9.997, 6.377], [5.793, 9.72, 11.42], [1.29, 6.845, 0.066], [8.131, 8.446, 0.378], [4.787, 1.861, 8.773], [9.655, 6.178, 1.845], [10.306, 2.372, 10.626], [1.098, 7.315, 4.685], [10.109, 0.006, 9.166], [7.009, 8.464, 7.498], [6.73, 0.053, 2.038], [6.533, 2.082, 4.81], [0.492, 9.663, 5.625], [6.854, 2.367, 10.804], [4.382, 8.408, 8.983], [2.953, 5.599, 6.57], [10.356, 4.998, 10.911], [8.425, 9.746, 2.475], [5.222, 11.276, 4.668], [3.251, 9.494, 4.531], [0.222, 3.935, 1.814], [5.126, 3.84, 6.573], [4.366, 1.747, 2.94], [4.839, 6.969, 4.665], [5.204, 8.605, 2.646], [1.192, 11.408, 8.419], [9.642, 7.502, 4.034], [9.922, 0.769, 1.454], [10.802, 6.043, 8.497], [10.284, 11.194, 4.132], [8.685, 3.864, 8.975], [10.792, 8.57, 1.683], [1.675, 9.332, 9.735], [0.774, 1.435, 2.285], [4.554, 4.441, 3.96], [2.542, 8.353, 6.976], [2.826, 5.589, 2.067], [5.156, 6.48, 7.246], [4.647, 1.438, 0.308], [2.243, 8.64, 2.157], [7.652, 5.132, 11.476], [10.11, 2.773, 3.956], [1.445, 0.939, 5.314], [9.151, 1.634, 6.248], [11.31, 10.89, 11.236], [10.664, 8.945, 8.841], [6.836, 11.26, 7.173], [8.163, 4.042, 6.122], [10.149, 5.338, 5.259], [7.429, 7.096, 2.811], [9.006, 3.326, 1.536], [4.919, 4.109, 1.199], [5.808, 4.719, 9.287], [7.377, 6.609, 5.244]], "Te": [[4.711, 5.537, 2.396], [2.767, 10.365, 8.658], [1.677, 2.641, 5.98], [2.741, 5.764, 11.197], [5.265, 0.683, 10.191], [10.538, 3.864, 9.437], [10.88, 11.203, 5.925], [8.625, 5.838, 3.946], [4.703, 1.586, 4.753], [3.694, 9.694, 2.707], [10.318, 7.316, 9.817]], "Ti": [[3.513, 7.147, 7.908], [10.532, 2.552, 2.196], [9.856, 0.579, 10.918], [4.459, 5.455, 5.646], [9.024, 8.054, 1.898], [7.362, 10.213, 0.834], [7.206, 4.009, 10.193], [9.798, 3.292, 5.63]]}}, "run_times": ["melt and quench on the learned potential PET-MAD-S 1.6 (with VASP's single points, to correct its pressure), 6 runs (97 to 100 atoms): 4,360 to 10,393 s each on 4 vCPUs (AMD EPYC, Intel Xeon).", "r²SCAN+rVV10 relaxation in VASP, 6 runs (97 to 100 atoms): 466 to 2,685 s each on 16 vCPUs (AMD EPYC, Intel Xeon).", "r²SCAN response to a field in VASP, 4 runs (97 to 100 atoms): 857 to 2,543 s each on 16 vCPUs (AMD EPYC, Intel Xeon).", "r²SCAN response to a field in VASP (again, by damped steps, as the Born charges had missed their sum rule), 4 runs (97 to 100 atoms): 1,198 to 2,992 s each on 16 vCPUs (AMD EPYC, Intel Xeon).", "r²SCAN+rVV10 force constants in VASP, 4 runs (97 to 100 atoms): 480 to 796 s each on 16 vCPUs (AMD EPYC, Intel Xeon).", "r²SCAN+rVV10 elastic constants in VASP, 6 runs (97 to 100 atoms): 961 to 1,773 s each on 16 vCPUs (AMD EPYC, Intel Xeon).", "HSE06 levels in VASP, 4 runs (97 to 100 atoms): 285 to 319 s each on 16 vCPUs (AMD EPYC).", "r²SCAN optical spectrum in VASP, 4 runs (97 to 100 atoms): 767 to 1,141 s each on 16 vCPUs (AMD EPYC, Intel Xeon)."]}